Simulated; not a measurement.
{"formula": "Ag2HgSiTe3Se", "space_group": "Cm", "property": "infrared spectrum", "method": {"name": "r²SCAN+rVV10, from the harmonic vibrations at Γ and the Born charges, with the response to a field in r²SCAN", "program": "dft", "known_error": "In our tests of r²SCAN on 200 measured infrared and Raman lines of 41 crystals, half of the frequencies were within 1.6% and nine in ten within 7%, soft ones worst, but no intensity was compared with a measurement."}, "notes": ["By symmetry, the optical modes are 12A′ + 9A″, seen in both Raman and infrared spectra.", "Only a few kinds of bond are examined in naming a mode's motion, so it may also stretch others.", "The lines are at their harmonic, transverse frequencies. Stability away from Γ wasn't calculated. Intensities are areas, averaged over directions and for a mole of the formula as it's written. A relative one has the largest as 100. Brackets give the direction of the field that is absorbed. Only the main shares of the kinetic energy are given.", "The values leave out spin–orbit coupling.", "The remaining notes are on the crystal's structure and ground state.", "r²SCAN+rVV10 puts Cu's and Ag's filled d levels too high, so such a compound's gap is typically 0.6 to 1.1 eV too narrow, and can close."], "caution": "Some of these results are doubtful; see the notes after them.", "values": {"infrared_active_lines": 21, "strongest_line_cm-1": 411, "its_intensity_km_per_mol": 374, "total_intensity_km_per_mol": 1319, "highest_polar_longitudinal_frequency_cm-1": 421, "lines": [{"frequency_cm-1": 17, "symmetry": "A″ (∥ b)", "relative_intensity": 0, "raman_active": true, "kinetic_energy": "Ag 38%, Hg 32%, Te 27%"}, {"frequency_cm-1": 29, "symmetry": "A′ (⊥ b)", "relative_intensity": 1, "raman_active": true, "kinetic_energy": "Hg 60%, Ag 21%, Te 18%"}, {"frequency_cm-1": 37, "symmetry": "A″ (∥ b)", "relative_intensity": 1, "raman_active": true, "kinetic_energy": "Ag 64%, Te 23%"}, {"frequency_cm-1": 43, "symmetry": "A′ (⊥ b)", "relative_intensity": 0, "raman_active": true, "kinetic_energy": "Hg 51%, Te 23%, Ag 17%"}, {"frequency_cm-1": 57, "symmetry": "A′ (⊥ b)", "relative_intensity": 2, "raman_active": true, "kinetic_energy": "Ag 69%"}, {"frequency_cm-1": 59, "symmetry": "A″ (∥ b)", "relative_intensity": 1, "raman_active": true, "kinetic_energy": "Ag 68%, Te 28%"}, {"frequency_cm-1": 87, "symmetry": "A′ (⊥ b)", "relative_intensity": 19, "raman_active": true, "kinetic_energy": "Se 33%, Ag 24%, Te 20%"}, {"frequency_cm-1": 99, "symmetry": "A″ (∥ b)", "relative_intensity": 25, "raman_active": true, "kinetic_energy": "Te 44%, Hg 27%, Ag 26%"}, {"frequency_cm-1": 102, "symmetry": "A′ (⊥ b)", "relative_intensity": 6, "raman_active": true, "kinetic_energy": "Ag 48%, Te 47%"}, {"frequency_cm-1": 122, "symmetry": "A″ (∥ b)", "relative_intensity": 0, "raman_active": true, "kinetic_energy": "Te 75%"}, {"frequency_cm-1": 125, "symmetry": "A′ (⊥ b)", "relative_intensity": 0, "raman_active": true, "kinetic_energy": "Te 85%"}, {"frequency_cm-1": 134, "symmetry": "A′ (⊥ b)", "relative_intensity": 0, "raman_active": true, "kinetic_energy": "Te 56%, Ag 29%"}, {"frequency_cm-1": 135, "symmetry": "A″ (∥ b)", "relative_intensity": 15, "raman_active": true, "kinetic_energy": "Te 76%"}, {"frequency_cm-1": 143, "symmetry": "A″ (∥ b)", "relative_intensity": 0, "raman_active": true, "kinetic_energy": "Te 60%, Ag 24%"}, {"frequency_cm-1": 144, "symmetry": "A′ (⊥ b)", "relative_intensity": 12, "raman_active": true, "kinetic_energy": "Te 59%, Hg 20%, Se 17%"}, {"frequency_cm-1": 157, "symmetry": "A′ (⊥ b)", "relative_intensity": 6, "raman_active": true, "kinetic_energy": "Te 51%, Ag 26%, Se 23%"}, {"frequency_cm-1": 170, "symmetry": "A′ (⊥ b)", "relative_intensity": 4, "raman_active": true, "kinetic_energy": "Se 55%, Te 31%"}, {"frequency_cm-1": 173, "symmetry": "A″ (∥ b)", "relative_intensity": 7, "raman_active": true, "kinetic_energy": "Se 51%, Ag 32%, Te 16%", "motion": "stretches Ag–Se"}, {"frequency_cm-1": 316, "symmetry": "A″ (∥ b)", "relative_intensity": 84, "raman_active": true, "kinetic_energy": "Si 89%", "motion": "turns SiSe groups"}, {"frequency_cm-1": 326, "symmetry": "A′ (⊥ b)", "relative_intensity": 68, "raman_active": true, "kinetic_energy": "Si 88%", "motion": "turns SiSe groups"}, {"frequency_cm-1": 411, "symmetry": "A′ (⊥ b)", "relative_intensity": 100, "raman_active": true, "kinetic_energy": "Si 83%", "motion": "stretches Si–Se"}]}, "structure": {"cell": {"a": 8.889, "b": 8.701, "c": 7.447, "beta": 125.55}, "sites": [["Ag", "4b", 0, 0.2259, 0], ["Hg", "2a", 0.4059, 0, 0.4877], ["Si", "2a", 0.9628, 0, 0.532], ["Te", "2a", 0.3158, 0, 0.7897], ["Te", "4b", 0.3719, 0.2748, 0.27], ["Se", "2a", 0.8376, 0, 0.7218]], "relaxed_in": "r²SCAN+rVV10", "starting_structure": "a calculated one from the Open Quantum Materials Database"}, "ground_state": {"method": "r²SCAN+rVV10", "program": "dft", "energy_above_hull_meV_per_atom": 45, "magnetic_order": "none"}, "notes_on_the_results": {"notes": ["The second strongest line, at 316 cm⁻¹, is 84% as strong as the strongest, so a small error could make them change places.", "The Born charges, as means over directions and each element's atoms, are 1.11 for Ag, 2.60 for Hg, 2.52 for Si, −1.71 for Te and −2.20 for Se. A line's dipole needn't follow from the mean Born charges, since their principal values run from 1.28 to 3.63 for Hg, from −3.04 to −0.92 for Te and from −3.48 to −1.55 for Se.", "The lowest vibration at Γ, at 17 cm⁻¹, is too near zero to tell whether the crystal would distort.", "The remaining notes are on the crystal's structure and ground state.", "The crystal's relaxation moved far from the starting structure."]}, "run_times": {"this_property": ["r²SCAN+rVV10 finite-difference Γ-point phonons with their ground state (8 atoms, 180 k-points): 13 s on one H100 GPU.", "r²SCAN DFPT permittivity and Born charges with their ground state (8 atoms, 180 k-points, further k-points of its own for the field's response): 7.1 min on 4 vCPUs (Intel Xeon 6975P-C).", "Together these used 28 vCPU-minutes and 13 s of an H100."]}}